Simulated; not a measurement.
{"title": "SiCl₂ leaving (*Si)₂(*SiCl)SiCl, with its neighbour's Cl, on Si(100)-(2×1), with one Cl on each dimer atom (strained by +2%)", "sort": "elimination of a divalent product", "process": "chemical etching, by neutral molecules or atoms in a vacuum, with no ions, light or solvent", "equation": "(*Si)₂(*SiCl)SiCl → the surface without it + SiCl₂(g)", "notation": "A star marks an atom that is bound to the rest of the solid, a dot a dangling bond, and (g) one molecule or atom in the gas.", "surface": "Si(100)-(2×1), with one Cl on each dimer atom. The slab was stretched by 2% along both directions of its plane, and its held atoms kept their heights.", "series": [{"series": "A surface atom takes its neighbour's end group and leaves with two (the surface: Si(100)-(2×1), with one Cl on each dimer atom; the site: 1; the atom's end groups: Cl; the atom's bonds to the solid: 3; the group that moves: Cl)", "what_changes": "the strain, in %", "here": "2"}, {"series": "A surface atom takes its neighbour's end group and leaves with two (the surface: Si(100)-(2×1), with one X on each dimer atom; the site: 1; the atom's end groups: X; the atom's bonds to the solid: 3; the strain, in %: 2; the group that moves: X)", "what_changes": "the halogen X", "here": "Cl"}], "method": {"slab": "The slab was cut from the bulk crystal, with 7 atomic layers and an H-capped back. The lowest 2 layers and their H are held. For this record DFT relaxed all but the 32 held atoms of the slab's 80 (Si₅₆H₁₆Cl₈), in a periodic cell of 11.09 by 11.09 Å at 90° (1.23 nm²) that is 25 Å high. The cell's sides and the held atoms' places were set beforehand, with our DFT code, another plane-wave PAW code.", "dft": "Plane-wave PAW DFT in VASP 6.6.1, with a cutoff of 500 eV, a 2×2 mesh of k-points shifted from Γ by 0.5 and 0.5 of a step, Gaussian smearing of 0.01 eV and a dipole correction. Each gas is one molecule in a box, at the same cutoff. The PAW datasets are VASP's Cl_h, H_GW and Si, whose projectors are applied in real space on slabs. Structures were converged on r²SCAN+rVV10's own forces, to 0.03 eV/Å unless a doubt says otherwise, by our optimiser, in which a learned potential only chooses the next point. Each energy is then a single point from a fresh start, with its total moment held at a whole number. Where a closed shell on a slab had orbitals that polarise easily, or a narrow gap, a start with opposed moments was tried too, and a triplet if that won, if the gap was narrow or, in r²SCAN+rVV10, if one atom had filled and empty levels close together. A molecule with a small gap was tried at other total moments. Other methods began from r²SCAN+rVV10's moments, and on a slab kept an open shell's total. The lowest state is given, and that search can miss a lower one. The values in HSE06-D3(BJ), rev-vdW-DF2 and RPBE are such single points on r²SCAN+rVV10's structures, and not those methods' own minima or saddles. RPBE has no dispersion term, so can put a state that dispersion binds, as it does a large adsorbed molecule, far too high. Short launches in RPBE start each run, seed its spins, and print the charges of r²SCAN+rVV10's orbitals, which they then hold still. Their energies and forces, of which VASP can warn, aren't used. HSE06's exact exchange is on VASP's coarser grid (PRECFOCK = Fast), which by an estimate puts about 1% of such cases off by 0.02 to 0.05 eV, or over 10% of a small value.", "search": "Paths were searched with the potential PET-MAD (PET-MAD-S 1.6, learned from r²SCAN without spin), with D3(BJ) added. From 3 choices of reacting atoms it relaxed 112 poses with the bonds half made, tried to climb from 8 of them to saddles, and drove the bonds from 10 other starts, and found 10 paths, repeats included. The choices were of these sorts: directly; with the two other neighbours drawn together; with the giver drawn towards the vacancy. 6 of the lowest paths were then tried in DFT. The record gives the lowest, preferring those without side reactions. Each saddle has a negative curvature in DFT, and was followed down on both sides. A lower path, or another reaction altogether, may exist. Beside those counts, a second search from 25 new starts, with another learned potential, offered DFT two further paths. The lowest product was also sought by a second search, from new starts.", "zero_point_terms": "They are harmonic, from the vibrations of 14 atoms at and around the reacting bonds, with all the others held. DFT's are from central differences of 0.03 Å, which soften the turning of an X–H, so that a free H₂'s or HF's reads up to about 200i cm⁻¹. "}, "known_errors": ["Against seven measured activation energies of eliminations from silanes, halodisilanes and germanes in the gas, r²SCAN+rVV10 with zero-point terms was off by 0.18 eV on average (8%), and missed our mark on the changes between like reactions (0.28 eV off, or about 100% of their mean size). On those molecules ωB97M-V (7%) and CCSD(T) (5%) met our marks. Taking SiF₂, SiCl₂, GeCl₂ or GeBr₂ out of a whole dimer on a perfect (100) terrace needed about twice the energy that their measured desorption temperatures imply (2.1 eV or 93% more, for an assumed prefactor of 10¹⁴ per second), which missed our mark, so a real face probably loses them by another route. These checks, and any counts of repeated searches, are from calculations in our DFT code, another code. The quickest 26 of 28 steps that were searched afresh in both codes had the same sort of outcome, though in one a search found only a part of the path. Their r²SCAN+rVV10 barriers and other energies differed by a mean 0.018 eV (under 2%), and by at most 0.05 eV but for two reaction energies (0.13 and 0.28 eV), whose searches probably found different products. The other 2 weren't compared.", "In a random 44 steps with a whole barrier, a harder search from another seed moved that by a mean 0.04 eV (3%), and lowered no highest saddle by over 0.05 eV, but in two it found only a barrier 0.3 or 0.5 eV (5 or 48%) higher. Of eight with a partial or stray path, it lowered one by 1.05 eV (75% of those barriers' mean). Of 11 with no barrier, it gave a saddle in one. ", "Energies are electronic ones, extrapolated to no smearing, with no zero-point, thermal or entropy terms and no spin–orbit coupling. They hold for this slab and coverage, and the slab's size wasn't varied for this case."], "doubts": ["This takes an atom from a perfect terrace, and leaves its neighbour stranded beside the vacancy. On a real face that neighbour can move away, and atoms at steps and defects can leave first, which weren't calculated.", "Some of these results are doubtful; see the notes after them."], "reacting_bonds": {"mechanism_searched": "The reacting Si atom takes Cl from a neighbour to which it's bonded, and parts from all three of its neighbours.", "site_and_mechanism": "with the two other neighbours drawn together", "bonds_to_form": ["Si49–Cl76"], "bonds_to_break": ["Si52–Cl76", "Si49–Si41", "Si49–Si48", "Si49–Si52"], "pairs_that_the_search_drew_together": ["Si41–Si48"]}, "outcome": "Two saddles were found on the path. The step's largest rise is from the surface before the step to the products apart.", "values": [{"quantity": "barrier", "definition": "The energy of saddle 2 less that of the surface before the step. It's the path's largest rise from a minimum to a later saddle.", "eV": {"r²SCAN+rVV10": 5.71, "HSE06-D3(BJ)": 5.81, "rev-vdW-DF2": 4.98, "RPBE": 4.79}, "agreement": "The slab's 3 methods with dispersion span 0.83 eV, or 15% of r²SCAN+rVV10's value.", "zero_point_term_to_add_eV": {"r²SCAN+rVV10": -0.12}}, {"quantity": "reverse barrier", "definition": "The energy of saddle 1 less that of intermediate 1. It's the largest such rise on the way back from the path's end.", "eV": {"r²SCAN+rVV10": 0.92, "HSE06-D3(BJ)": 0.99, "rev-vdW-DF2": 0.9, "RPBE": 0.81}, "agreement": "The slab's 3 methods with dispersion span 0.09 eV, or 10% of r²SCAN+rVV10's value.", "zero_point_term_to_add_eV": {"r²SCAN+rVV10": -0.02}}, {"quantity": "largest rise", "definition": "Each method's own largest rise from one state to a later one, between the reactants and the products, among the states that it calculated. In r²SCAN+rVV10 it's from the surface before the step to the products apart.", "eV": {"r²SCAN+rVV10": 5.9, "HSE06-D3(BJ)": 6.09, "rev-vdW-DF2": 5.36, "RPBE": 4.93}, "agreement": "The slab's 3 methods with dispersion span 0.73 eV, or 12% of r²SCAN+rVV10's value.", "zero_point_term_to_add_eV": {"r²SCAN+rVV10": -0.12}}, {"quantity": "reaction energy", "definition": "The energy of the products apart less that of the surface before the step. It's negative where the step releases energy. The surface after is the lowest of 3 relaxed forms.", "eV": {"r²SCAN+rVV10": 5.9, "HSE06-D3(BJ)": 6.09, "rev-vdW-DF2": 5.36, "RPBE": 4.55}, "agreement": "The slab's 3 methods with dispersion agree on the sign, and span 0.73 eV, or 12% of r²SCAN+rVV10's value. RPBE, without dispersion, has the same sign as r²SCAN+rVV10.", "zero_point_term_to_add_eV": {"r²SCAN+rVV10": -0.12}}, {"quantity": "reaction energy before anything leaves", "definition": "The energy of the path's end less that of the surface before the step.", "eV": {"r²SCAN+rVV10": 5.42, "HSE06-D3(BJ)": 5.45, "rev-vdW-DF2": 4.86, "RPBE": 4.93}, "agreement": "The slab's 3 methods with dispersion agree on the sign, and span 0.59 eV, or 11% of r²SCAN+rVV10's value. RPBE, without dispersion, has the same sign as r²SCAN+rVV10.", "zero_point_term_to_add_eV": {"r²SCAN+rVV10": -0.1}}, {"quantity": "desorption energy of what leaves", "definition": "The energy of the products apart less that of the path's end. It includes the surface's relaxation afterwards, and no barrier to it was searched for.", "eV": {"r²SCAN+rVV10": 0.47, "HSE06-D3(BJ)": 0.64, "rev-vdW-DF2": 0.5, "RPBE": -0.39}, "agreement": "The slab's 3 methods with dispersion agree on the sign, and span 0.17 eV, or 36% of r²SCAN+rVV10's value. RPBE, without dispersion, has the opposite sign to r²SCAN+rVV10.", "zero_point_term_to_add_eV": {"r²SCAN+rVV10": -0.02}}], "rate_constants": {"about": "log₁₀ of rates in s⁻¹ over one saddle at one site, by harmonic transition-state theory. Each takes its method's energies, and r²SCAN+rVV10's quantum vibrations of the atoms that the zero-point terms cover, with those under 50 cm⁻¹ raised to that. The spread is that of the methods with dispersion. It isn't the whole error, since tunnelling, other paths, anharmonic motion and the other atoms' entropy are left out. None is given where a barrier is too low for the theory, or from a molecule that the method binds by under 3kT. They haven't been checked against measurements, and aren't rates of growth or etching.", "tables": [{"of": "From the surface before the step over saddle 2. The products lie above this saddle, so the whole step can be far slower.", "rates": [{"celsius": 25, "log10_per_second": {"r²SCAN+rVV10": -79.8, "HSE06-D3(BJ)": -81.5, "rev-vdW-DF2": -67.5, "RPBE": -64.3}, "spread_in_decades": 14.0}, {"celsius": 250, "log10_per_second": {"r²SCAN+rVV10": -38.6, "HSE06-D3(BJ)": -39.5, "rev-vdW-DF2": -31.5, "RPBE": -29.7}, "spread_in_decades": 8.0}, {"celsius": 600, "log10_per_second": {"r²SCAN+rVV10": -16.6, "HSE06-D3(BJ)": -17.2, "rev-vdW-DF2": -12.4, "RPBE": -11.3}, "spread_in_decades": 4.8}]}, {"of": "Backwards from intermediate 1 over saddle 1.", "rates": [{"celsius": 25, "log10_per_second": {"r²SCAN+rVV10": -2.4, "HSE06-D3(BJ)": -3.6, "rev-vdW-DF2": -2.1, "RPBE": -0.5}, "spread_in_decades": 1.5}, {"celsius": 250, "log10_per_second": {"r²SCAN+rVV10": 4.3, "HSE06-D3(BJ)": 3.6, "rev-vdW-DF2": 4.5, "RPBE": 5.3}, "spread_in_decades": 0.9}, {"celsius": 600, "log10_per_second": {"r²SCAN+rVV10": 7.8, "HSE06-D3(BJ)": 7.4, "rev-vdW-DF2": 8.0, "RPBE": 8.5}, "spread_in_decades": 0.6}]}]}, "notes": ["A separate search over sites and conformers found no product of this equation alone that lies more than 0.05 eV below this path's.", "The first search's path had its top at +5.71 eV from the surface before the step in r²SCAN+rVV10, and a saddle at which none of the step's bonds was clearly changing. So the search was repeated from another seed. That gave a path whose saddles and end reach +5.71 eV, and whose reaction energy, with any further reactions, is +5.90 eV. It was less sound or not clearly better, so this record gives the first. The first's reaction energy is +5.90 eV."], "states": {"about": "All of these are r²SCAN+rVV10's, unless a key names another method. An atom's number is its place in the cell, and a bonded neighbour is any atom within about 1.3 times the sum of the covalent radii, which at a saddle can be a mere contact. Energies count from the surface before the step, with any arriving gas far away. An imaginary wavenumber is from DFT's curvature along a direction that the optimiser's model gave, so its size is roughly a lower limit. An atom's moment is that within its Voronoi cell. A slab's gap and edges are those of the whole thin slab at its k-points, surface states and underside included, so they aren't the material's own. Those points omit Γ, so they can overstate even the slab's gap, and serve only to compare states. Where a molecule has no bound empty level, its LUMO is a state of its box. The dipole is the whole cell's, and is positive where its positive end is on top. Bader's charges are left out where their basins were doubtful, and on a slab with covalent bonds between like atoms, where their signs can mislead. Hirshfeld's are on another scale, and are usually several times smaller. ", "in_order": [{"state": "the surface before the step", "is": "a minimum", "energy_eV": 0.0, "lengths_Å": {"Si49–Cl76": 3.67, "Si52–Cl76": 2.06, "Si49–Si41": 2.38, "Si49–Si48": 2.38, "Si49–Si52": 2.43, "Si41–Si48": 3.92}, "bonded_neighbours_Å": {"Si41": "Si37 2.37, Si49 2.38, Si50 2.38, Si34 2.40", "Si48": "Si36 2.37, Si49 2.38, Si56 2.38, Si33 2.40", "Si49": "Cl73 2.06, Si48 2.38, Si41 2.38, Si52 2.43", "Si52": "Cl76 2.06, Si43 2.38, Si44 2.38, Si49 2.43", "Cl76": "Si52 2.06"}, "hirshfeld_charges_e": {"Si41": -0.01, "Si48": -0.01, "Si49": 0.1, "Si52": 0.1, "Cl76": -0.09}, "gap_eV": {"r²SCAN+rVV10": 1.46, "HSE06-D3(BJ)": 1.91}, "band_edges_from_the_vacuum_eV": {"r²SCAN+rVV10": {"highest_filled": -6.37, "lowest_empty": -4.92}, "HSE06-D3(BJ)": {"highest_filled": -6.7, "lowest_empty": -4.79}}, "dipole_e_Å": -0.66}, {"state": "the path's start", "is": "a minimum", "energy_eV": 0.0, "lengths_Å": {"Si49–Cl76": 3.67, "Si52–Cl76": 2.06, "Si49–Si41": 2.38, "Si49–Si48": 2.38, "Si49–Si52": 2.44, "Si41–Si48": 3.93}}, {"state": "saddle 1", "is": "a saddle", "energy_eV": 2.42, "lengths_Å": {"Si49–Cl76": 2.34, "Si52–Cl76": 2.24, "Si49–Si41": 2.37, "Si49–Si48": 2.37, "Si49–Si52": 3.05, "Si41–Si48": 4.01}, "angles_deg": {"Si52–Cl76–Si49": 83, "Si41–Si49–Cl76": 119, "Si48–Si49–Cl76": 119, "Si52–Si49–Cl76": 47}, "imaginary_wavenumber_per_cm": 270, "bonded_neighbours_Å": {"Si41": "Si37 2.34, Si50 2.37, Si49 2.37, Si34 2.41", "Si48": "Si36 2.34, Si56 2.37, Si49 2.37, Si33 2.41", "Si49": "Cl73 2.09, Cl76 2.34, Si48 2.37, Si41 2.37", "Si52": "Cl76 2.24, Si43 2.32, Si44 2.32", "Cl76": "Si52 2.24, Si49 2.34"}, "hirshfeld_charges_e": {"Si41": -0.01, "Si48": -0.01, "Si49": 0.15, "Si52": 0.01, "Cl76": 0.04}, "gap_eV": {"r²SCAN+rVV10": 0.66, "HSE06-D3(BJ)": 0.99}, "dipole_e_Å": -0.52}, {"state": "intermediate 1", "is": "a minimum", "energy_eV": 1.5, "lengths_Å": {"Si49–Cl76": 2.18, "Si52–Cl76": 2.41, "Si49–Si41": 2.35, "Si49–Si48": 2.35, "Si49–Si52": 4.0, "Si41–Si48": 4.01}, "bonded_neighbours_Å": {"Si41": "Si49 2.35, Si37 2.36, Si50 2.38, Si34 2.40", "Si48": "Si49 2.35, Si36 2.36, Si56 2.38, Si33 2.40", "Si49": "Cl73 2.04, Cl76 2.18, Si41 2.35, Si48 2.35", "Si52": "Si44 2.41, Si43 2.41, Cl76 2.41", "Cl76": "Si49 2.18, Si52 2.41"}, "hirshfeld_charges_e": {"Si41": -0.02, "Si48": -0.02, "Si49": 0.18, "Si52": 0.02, "Cl76": 0.03}, "gap_eV": {"r²SCAN+rVV10": 1.18, "HSE06-D3(BJ)": 1.62}, "dipole_e_Å": -0.55}, {"state": "saddle 2", "is": "a saddle", "energy_eV": 5.71, "lengths_Å": {"Si49–Cl76": 2.11, "Si52–Cl76": 4.19, "Si49–Si41": 5.46, "Si49–Si48": 5.11, "Si49–Si52": 6.16, "Si41–Si48": 3.55}, "angles_deg": {"Si52–Cl76–Si49": 154, "Si41–Si49–Cl76": 28, "Si48–Si49–Cl76": 38, "Si52–Si49–Cl76": 17}, "bonded_neighbours_Å": {"Si41": "Si37 2.35, Si34 2.39, Si50 2.42", "Si48": "Si36 2.35, Si33 2.39, Si56 2.42", "Si49": "Cl73 2.08, Cl76 2.11", "Si52": "Si43 2.41, Si44 2.41", "Cl76": "Si49 2.11"}, "hirshfeld_charges_e": {"Si41": 0.01, "Si48": 0.01, "Si49": 0.24, "Si52": 0.1, "Cl76": -0.13}, "moments_muB": {"cell": 0.0, "Si41": -0.2, "Si48": 0.2}, "gap_eV": {"r²SCAN+rVV10": 0.66, "HSE06-D3(BJ)": 1.1}, "dipole_e_Å": -0.58}, {"state": "the path's end", "is": "a minimum", "energy_eV": 5.42, "lengths_Å": {"Si49–Cl76": 2.15, "Si52–Cl76": 4.19, "Si49–Si41": 5.37, "Si49–Si48": 4.91, "Si49–Si52": 5.75, "Si41–Si48": 4.0}, "bonded_neighbours_Å": {"Si41": "Si37 2.34, Si50 2.36, Si34 2.38", "Si48": "Si36 2.34, Si56 2.35, Si33 2.37", "Si49": "Cl73 2.08, Cl76 2.15, Cl78 2.72", "Si52": "Si44 2.39, Si43 2.39", "Cl76": "Si49 2.15"}, "hirshfeld_charges_e": {"Si41": 0.01, "Si48": 0.01, "Si49": 0.21, "Si52": 0.09, "Cl76": -0.12}, "moments_muB": {"cell": 0.0, "Si41": -0.51, "Si48": 0.51}, "gap_eV": {"r²SCAN+rVV10": 0.64, "HSE06-D3(BJ)": 0.97}, "dipole_e_Å": -0.58, "other_bonds_since_the_reactants": "Si49–Cl78 formed"}, {"state": "the surface after the step", "is": "a minimum", "lengths_Å": {"Si41–Si48": 3.93}, "bonded_neighbours_Å": {"Si41": "Si37 2.35, Si50 2.37, Si34 2.38", "Si48": "Si36 2.35, Si56 2.37, Si33 2.38", "Si52": "Si44 2.38, Si43 2.38"}, "hirshfeld_charges_e": {"Si41": 0.01, "Si48": 0.01, "Si52": 0.09}, "moments_muB": {"cell": 0.0, "Si48": 0.52, "Si41": -0.51}, "gap_eV": {"r²SCAN+rVV10": 0.69, "HSE06-D3(BJ)": 1.03}, "band_edges_from_the_vacuum_eV": {"r²SCAN+rVV10": {"highest_filled": -5.82, "lowest_empty": -5.13}, "HSE06-D3(BJ)": {"highest_filled": -6.06, "lowest_empty": -5.02}}, "dipole_e_Å": -0.61}, {"state": "the leaving gas", "is": "a molecule of SiCl₂", "lengths_Å": {"Si49–Cl76": 2.08}, "bonded_neighbours_Å": {"Si49": "Cl73 2.08, Cl76 2.08", "Cl76": "Si49 2.08"}, "hirshfeld_charges_e": {"Si49": 0.26, "Cl76": -0.13}, "homo_lumo_gap_eV": {"r²SCAN+rVV10": 3.3, "HSE06-D3(BJ)": 4.11}}]}, "structures": {"about": "Positions in Å of the reacting groups and the atoms that hold them, with the vacuum along +z. The minima and saddles are r²SCAN+rVV10's. The slab is periodic in its plane, so two bonded atoms may be printed a cell apart.", "the path's start": "Si33 0.00 5.54 12.42; Si34 2.78 8.32 12.42; Si36 2.77 2.77 12.17; Si37 5.55 5.54 12.17; Si41 4.24 6.86 13.64; Si43 4.09 1.46 13.64; Si44 6.85 4.23 13.64; Si48 1.46 4.08 13.64; Si49 3.29 5.03 14.82; Si50 6.08 7.79 14.82; Si52 5.01 3.30 14.83; Si56 0.53 2.24 14.82; Cl73 2.79 5.53 16.76; Cl76 5.49 2.83 16.78; Cl78 -0.04 8.35 16.75", "saddle 1": "Si33 0.01 5.54 12.44; Si34 2.78 8.31 12.44; Si36 2.77 2.74 12.13; Si37 5.58 5.54 12.13; Si41 4.30 6.84 13.61; Si43 4.04 1.45 13.63; Si44 6.86 4.28 13.63; Si48 1.47 4.01 13.61; Si49 3.18 5.13 14.80; Si50 6.09 7.80 14.84; Si52 5.34 2.98 14.81; Si56 0.52 2.22 14.84; Cl73 2.08 6.23 16.20; Cl76 4.30 4.00 16.51; Cl78 -0.23 8.55 16.86", "saddle 2": "Si33 0.01 5.56 12.41; Si34 2.75 8.31 12.42; Si36 2.83 2.82 12.19; Si37 5.50 5.49 12.19; Si41 4.09 6.73 13.61; Si43 4.17 1.52 13.65; Si44 6.80 4.15 13.64; Si48 1.58 4.22 13.61; Si49 1.50 6.08 18.37; Si50 5.97 7.69 14.81; Si52 5.57 2.74 15.17; Si56 0.63 2.34 14.80; Cl73 2.60 7.64 19.18; Cl76 2.82 5.41 16.87; Cl78 -0.09 8.41 16.79", "the path's end": "Si33 -0.01 5.56 12.41; Si34 2.76 8.33 12.42; Si36 2.80 2.80 12.18; Si37 5.52 5.52 12.19; Si41 4.24 6.89 13.60; Si43 4.16 1.50 13.67; Si44 6.83 4.16 13.67; Si48 1.41 4.06 13.58; Si49 0.96 6.47 17.83; Si50 6.05 7.78 14.82; Si52 4.83 3.50 14.79; Si56 0.53 2.27 14.81; Cl73 2.43 7.62 18.76; Cl76 1.87 6.26 15.89; Cl78 -0.35 8.66 16.90"}, "notes_on_the_results": {"doubts": ["At saddle 2 none of the step's own bonds is clearly forming or breaking: each is either well beyond a bond's length or little changed by the unstable mode, in which Si52 moves most. So it's either a very loose saddle or that of another motion on the way, such as a group's turning. Values that rest on it are this path's, and a better path may lie lower."]}, "run_times": ["r²SCAN+rVV10 relaxation in VASP, with the learned potential PET-MAD choosing the steps (80 atoms): 1,085 s on 16 vCPUs (AMD EPYC).", "r²SCAN+rVV10 single point in VASP, after a rough start in RPBE, 21 runs (77 to 80 atoms): 276 to 3,145 s each on 32 vCPUs (AMD EPYC, Intel Xeon).", "search for the step's paths with the learned potential PET-MAD and D3(BJ), 2 runs (80 atoms): 2,213 to 6,414 s each on 16 vCPUs (AMD EPYC).", "starts for a second search with the learned potential PET-MAD and D3(BJ), 2 runs (80 atoms): 133 to 209 s each on 8 vCPUs (AMD EPYC).", "searches for saddles and their ends with a learned potential, and not DFT, 2 runs (80 atoms): 66 to 78 s each on one shared H100.", "single points on a second search's paths with the learned potential PET-MAD and D3(BJ) (80 atoms): 239 s on 4 vCPUs (AMD EPYC).", "r²SCAN+rVV10 relaxation in VASP, with the learned potential PET-MAD choosing the steps, 9 runs (77 to 80 atoms): 337 to 2,181 s each on 32 vCPUs (AMD EPYC, Intel Xeon).", "r²SCAN+rVV10 search for saddles and their ends in VASP, with the learned potential PET-MAD choosing the steps, 2 runs (80 atoms): 15,784 to 76,215 s each on 32 vCPUs (AMD EPYC).", "search for the lowest product with the learned potential PET-MAD and D3(BJ) (80 atoms): 129 s on 16 vCPUs (AMD EPYC).", "first guesses at the step's saddles with the learned potential PET-MAD and D3(BJ) (80 atoms): 221 s on 16 vCPUs (AMD EPYC).", "relaxations with a learned potential, and not DFT (77 atoms): 8 s on one shared H100.", "checks of the proposed structures with the learned potential PET-MAD and D3(BJ) (80 atoms): 22 s on 8 vCPUs (Intel Xeon).", "r²SCAN+rVV10 relaxation of a molecule in VASP, with the learned potential PET-MAD choosing the steps, 2 runs (3 atoms): 81 to 131 s each on 8 vCPUs (AMD EPYC).", "r²SCAN+rVV10 single point of a molecule in VASP, after a rough start in RPBE, 2 runs (3 atoms): 174 to 180 s each on 8 vCPUs (AMD EPYC).", "rev-vdW-DF2 single point of a molecule in VASP, after a rough start in RPBE, 2 runs (3 atoms): 100 to 104 s each on 8 vCPUs (AMD EPYC).", "RPBE single point of a molecule in VASP, after a rough start in RPBE, 2 runs (3 atoms): 60 to 62 s each on 8 vCPUs (AMD EPYC).", "HSE06-D3(BJ) single point of a molecule in VASP, after a rough start in RPBE, 2 runs (3 atoms): 30 to 31 s each on 8 vCPUs (AMD EPYC).", "rev-vdW-DF2 single point in VASP, after a rough start in RPBE, 6 runs (80 atoms): 273 to 681 s each on 16 vCPUs (AMD EPYC, Intel Xeon).", "RPBE single point in VASP, after a rough start in RPBE, 6 runs (80 atoms): 150 to 410 s each on 16 vCPUs (AMD EPYC, Intel Xeon).", "HSE06-D3(BJ) single point in VASP, after a rough start in RPBE, 10 runs (77 to 80 atoms): 614 to 6,641 s each on 32 vCPUs (AMD EPYC, Intel Xeon).", "rev-vdW-DF2 single point in VASP, after a rough start in RPBE, 4 runs (77 to 80 atoms): 242 to 1,681 s each on 32 vCPUs (AMD EPYC, Intel Xeon).", "RPBE single point in VASP, after a rough start in RPBE, 4 runs (77 to 80 atoms): 212 to 529 s each on 32 vCPUs (AMD EPYC, Intel Xeon).", "r²SCAN+rVV10 force constants by finite differences in VASP, 10 runs (77 to 80 atoms): 4,680 to 20,236 s each on 32 vCPUs (AMD EPYC, Intel Xeon).", "r²SCAN+rVV10 force constants by finite differences in VASP, 2 runs (3 atoms): 493 to 494 s each on 8 vCPUs (AMD EPYC)."]}